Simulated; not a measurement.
{"formula": "Cs3AgCu2Cl8", "space_group": "C2/m", "property": "magnetocrystalline anisotropy and orbital moments", "method": {"name": "r²SCAN with spin–orbit coupling, by second variation with a local stand-in for r²SCAN's exchange–correlation kernel in the spins' response", "program": "dft", "known_error": "On insulators with first-row d³ or high-spin d⁵ ions in our tests, it missed the measured anisotropy by up to 0.35 meV per magnetic atom."}, "notes": ["These values belong to the calculated collinear order, which may well not be the real one, and another order would have others.", "The finest k-mesh has 864 points, with 222 empty bands and a smearing of 0.1 eV.", "An element's sites are numbered as they come in the structure.", "The remaining notes are on the crystal's structure and ground state.", "In our tests on five chlorides and bromides, the gap in r²SCAN with a U was up to 1.5 eV too narrow.", "r²SCAN+U+rVV10 can choose the wrong magnetic order, or give one to a crystal that really has none.", "Where Cu is beyond divalent, the gap and the moments can be false: r²SCAN with a U gave both to LaCuO₃, whose films are paramagnetic metals (Wang et al., arXiv:2504.07369, 2025).", "With a U, an order of the d orbitals can distort a crystal far more than it really does."], "caution": "Some of these results are doubtful; see the notes after them.", "structure": {"cell": {"a": 12.308, "b": 7.167, "c": 9.374, "beta": 95.69}, "sites": [["Cs", "2a", 0, 0, 0], ["Cs", "4i", 0.3476, 0, 0.637], ["Ag", "2c", 0, 0, 0.5], ["Cu", "4i", 0.3179, 0, 0.2151], ["Cl", "4i", 0.168, 0, 0.3294], ["Cl", "4i", 0.3504, 0, 0.9921], ["Cl", "8j", 0.0947, 0.2386, 0.6848]], "relaxed_in": "r²SCAN+U+rVV10 (U = 3 eV on Cu)", "starting_structure": "a calculated one from the Alexandria database"}, "values": {"anisotropy_constant_MJ_per_m3": null}, "ground_state": {"method": "r²SCAN+U+rVV10", "program": "dft", "energy_above_hull_meV_per_atom": 42, "magnetic_order": "antiferromagnetic"}, "notes_on_the_results": {"notes": ["None of the figures below is given as a value, since r²SCAN loses the gap that the crystal has in its ground state.", "Spin–orbit coupling is added to the collinear state by second variation. In r²SCAN the spin moments within atomic spheres are Cu ±0.47, Cl2 ±0.07, Cl1 ±0.06, Cl3 ±0.06 μB. This calculation leaves out the U, so its moments and gap differ from the ground state's.", "The easiest direction comes out as [−0.64 0 1]. Spins along b cost 0.41 meV per magnetic atom more, and along [0.88 0 1], the hardest, 0.61. The barrier between the first two is K = 0.322 MJ/m³, to within about 0.027 from the k-points and their smearing.", "Orbital moments within atomic spheres, in second variation, with the spins along [−0.64 0 1] and then along b, and positive where parallel to the atom's spin: Cu 0.018 and 0.056; Cl2 0.001 and −0.003; Cl1 0.001 and −0.003 μB.", "In the calculated order, spins are opposed in all of the Cu–Cu pairs at 5.53 Å and in all at 6.32 Å. The real crystal's pattern can be another.", "The remaining notes are on the crystal's structure and ground state.", "The crystal's relaxation began in space group P-3m1 with 14 atoms in the primitive cell, and didn't keep that symmetry."]}, "run_times": {"this_property": ["r²SCAN single point with force-theorem magnetic anisotropy, 3 runs (14 atoms, spin-polarised): from 96 s (108 k-points) to 29 min (108 k-points, 864-point k-mesh for the non-self-consistent bands) on 16 vCPUs, summing to 32 min.", "pymatgen, Ewald sums of magnetic dipoles: 2 s on 4 vCPUs (Intel Xeon).", "Together these used 8.7 vCPU-hours."]}}